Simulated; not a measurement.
{"formula": "Ce2SeS", "space_group": "R-3m", "property": "band gap", "method": {"name": "HSE06, without phonons or spin–orbit coupling", "program": "dft", "known_error": "In our tests HSE06 left no gap in two magnets that are measured to have one of about 1 eV or more."}, "notes": ["The calculation keeps the crystal's symmetry, so it could miss a gap that needs orbitals or charges to order, or atoms to pair.", "The remaining notes are on the crystal's structure and ground state.", "r²SCAN leaves the 4f electron of trivalent Ce at the Fermi level, which can make an insulator a metal. A partly filled 4f shell has several states in r²SCAN, and a calculation can end in one that is up to 0.1 eV per atom above the lowest.", "r²SCAN can give a metal moments that are too large, or that the real one lacks, and can choose the wrong order."], "caution": "The crystal's structure or ground state is in some doubt; see the notes after the results.", "values": {"band_gap_eV": 0.0}, "structure": {"cell": {"a": 4.177, "c": 20.624}, "sites": [["Ce", "6c", 0, 0, 0.2442], ["Se", "3a", 0, 0, 0], ["S", "3b", 0, 0, 0.5]], "relaxed_in": "r²SCAN", "starting_structure": "a calculated one from the Alexandria database"}, "ground_state": {"method": "r²SCAN", "program": "dft", "energy_above_hull_meV_per_atom": 0, "band_gap_eV": 0.0, "magnetic_order": "antiferromagnetic"}, "notes_on_the_results": {"notes": ["The remaining notes are on the crystal's structure and ground state.", "Learned potentials relaxed some other structures of this formula and put them higher, and DFT didn't calculate them, so one may still be lower."]}, "run_times": {"this_property": ["HSE06 single point with band energies (8 atoms, 80 k-points, bands at 10 k-points, spin-polarised): 83 min on 16 vCPUs (Intel Xeon).", "PBEsol+U single point, 2 runs (8 atoms, 12 k-points, spin-polarised): 15 s to 3.0 min each on 4 vCPUs (Intel Xeon).", "PBEsol+U search for the lowest filling of the orbitals (8 atoms, 12 k-points, spin-polarised, light settings): 43 s on 4 vCPUs (Intel Xeon).", "HSE06 single point with band energies, with its SCF unconverged, 2 runs (8 atoms, 80 k-points, bands at 10 k-points, spin-polarised): 5.6 to 11 min each on 16 vCPUs (Intel Xeon).", "Together these used 27 vCPU-hours."]}}